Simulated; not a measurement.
{"formula": "PbPuBr6", "space_group": "C2/m", "property": "electric field gradients and quadrupole couplings", "method": {"name": "r²SCAN+rVV10", "program": "dft", "known_error": "In our tests on 74 crystals, none a known magnet or with a U, 83 quadrupole couplings lay typically 10% from the measured ones, but small ones can be far off, and in four salts with nearly degenerate d orbitals Fe's Mössbauer splittings were mostly 1.6 to 3 times too large."}, "notes": ["The gradients are for atoms at rest. Vzz is the tensor's principal value of largest size. A coupling is the size of eQVzz/h, for the isotope's tabulated quadrupole moment Q (Stone, IAEA, INDC(NDS)-0833, 2021). A site's number counts its element's sites in the structure's order.", "Spin–orbit coupling is left out, which can move the gradients at and beside Pb and Pu. In our tests it moved some heavy elements' by next to nothing, and Bi's in Bi₂Se₃ by over half.", "We haven't compared a gradient at Pb with measurement, so the known error doesn't cover it.", "The gradients are those of the magnetic state, whose order, uneven filling of the orbitals or slight distortion can give a site a gradient or an asymmetry that the structure's symmetry forbids. Where it makes a site's atoms differ, the largest is given. An NQR line leaves out the hyperfine field of that order, which would split it.", "The remaining notes are on the crystal's structure and ground state.", "A partly filled 5f shell has several states in r²SCAN, and a calculation can end in one that is up to 0.1 eV per atom above the lowest, with another gap and another ranking of the magnetic orders.", "r²SCAN puts the filled 5f levels of plutonium too high and the empty ones too low, so the real gap may be much wider than r²SCAN's, as it was by 1.5 to 2 eV in our tests of three dioxides.", "r²SCAN+rVV10 can choose the wrong magnetic order, or give one to a crystal that really has none."], "caution": "Some of these results are doubtful; see the notes after them.", "values": {"sites": {"Pb": {"Vzz_1e21_V_per_m2": -9.59, "asymmetry": 0.92}, "Pu": {"Vzz_1e21_V_per_m2": null}, "Br1": {"Vzz_1e21_V_per_m2": 20.7, "asymmetry": 0.26, "Vzz_axis": "along its bonds to Pb and Pu", "isotope": "79Br", "quadrupole_coupling_size_MHz": 154, "highest_NQR_line_MHz": 78.0}, "Br2": {"Vzz_1e21_V_per_m2": -14.3, "asymmetry": 0.22, "Vzz_axis": "at 86° to its shortest bond (to Pu)", "isotope": "79Br", "quadrupole_coupling_size_MHz": 107, "highest_NQR_line_MHz": 53.7}}}, "structure": {"cell": {"a": 7.166, "b": 11.463, "c": 7.162, "beta": 106.1}, "sites": [["Pb", "2a", 0, 0, 0], ["Pu", "2d", 0, 0.5, 0.5], ["Br", "4i", 0.2391, 0, 0.7167], ["Br", "8j", 0.2157, 0.3329, 0.7464]], "relaxed_in": "r²SCAN+rVV10", "starting_structure": "a calculated one from the Alexandria database"}, "ground_state": {"method": "r²SCAN+rVV10", "program": "dft", "energy_above_hull_meV_per_atom": 33, "magnetic_order": "ferromagnetic", "kind_of_order_is_decided_in_this_method": false}, "notes_on_the_results": {"notes": ["In 10²¹ V/m², Vzz comes out as −21.9 (asymmetry 0.25) at Pu. That isn't given as a value, since the f shell may be partly filled, and this calculation can't be relied on for which of its orbitals are filled.", "By Löwdin's projections, Br1's p orbital along the axis of Vzz holds 1.63 electrons, and the two across it 1.83 each on average; Br2's p orbital along the axis of Vzz holds 1.85 electrons, and the two across it 1.71 each on average. These counts move charge from anions to cations, so they compare only between sites with like neighbours, and to about 0.03 electron. In our tests an imbalance of under 0.2 electron followed the gradient poorly.", "Where the asymmetry is near 1, Vzz's sign and axis say little.", "The remaining notes are on the crystal's structure and ground state.", "The ground state's moments on plutonium are the spins alone, without the orbital moments that spin–orbit coupling brings. The real moments on plutonium, and their order, may be quite different, or they may vanish.", "The magnetic order is undecided, since the lowest states are too close to rank with confidence."]}, "run_times": {"this_property": ["r²SCAN+rVV10 single point with electric field gradients (8 atoms, 192 k-points, spin-polarised): 56 s on 16 vCPUs (AMD EPYC).", "r²SCAN+rVV10 single point (8 atoms, 192 k-points, spin-polarised): 1.7 min on 16 vCPUs (Intel Xeon).", "Together these used 42 vCPU-minutes."]}}